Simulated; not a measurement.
{"formula": "Ti3MoRh", "space_group": "Cmcm", "property": "magnetic ground state among collinear orders", "method": {"name": "r²SCAN", "program": "dft", "known_error": "On metals with no moment on V to Ni or in an f shell in our tests, it told rightly whether a magnet has a net moment or is an antiferromagnet in 4 of 7, gave moments to 7 of 18 that have no magnetic order, and made weak magnets' moments several times too large. Its competing phases and elements may have used one too. Put on one zero, their energies agreed within 0.13 meV per atom in nine of ten, but about one magnetic run in fifty ended in another state."}, "notes": ["The moments are spins alone, and a site's is that within a sphere whose radius is about 0.4 of its atom's shortest bond.", "A label such as Ti1 counts that element's sites, in the structure's order."], "caution": "Some of these results are doubtful; see the notes after them.", "structure": {"cell": {"a": 4.429, "b": 15.791, "c": 4.432}, "sites": [["Ti", "4c", 0, 0.0573, 0.25], ["Ti", "4c", 0, 0.2495, 0.25], ["Ti", "4c", 0, 0.4404, 0.25], ["Mo", "4c", 0, 0.85, 0.25], ["Rh", "4c", 0, 0.6501, 0.25]], "relaxed_in": "r²SCAN", "starting_structure": "a calculated one from the Alexandria database"}, "values": {"magnetic_order": "antiferromagnetic", "kind_of_order_is_decided_in_this_method": false, "net_moment_μB_per_formula_unit": 0.0, "site_moments_μB": {"Ti1": [0.36, -0.36], "Ti3": [0.31, -0.31]}, "list_of_orders": [{"order": "the ground state's order (spins opposed in all of the Ti1–Ti3 pairs at 6.06 Å)", "energy_meV_per_magnetic_atom": -2.4}, {"order": "parallel spins (0.2 μB on only half of the Ti)", "energy_meV_per_magnetic_atom": 0}, {"order": "no moments", "energy_meV_per_magnetic_atom": 0.5}]}, "ground_state": {"method": "r²SCAN", "program": "dft", "energy_above_hull_meV_per_atom": 6}, "notes_on_the_results": {"notes": ["By their coarse meshes of k-points, the list's energies can be several meV off.", "The magnetic order is undecided, since the lowest states are too close to rank with confidence. One of them has a net moment of 0.6 μB per formula unit, and the values are for another. Spins are parallel out to 5.30 Å, and opposed in all of the Ti1–Ti3 pairs at 6.05 Å and in none of the Ti1–Ti1 pairs at 6.27 Å. The spins form (010) layers 1.9 to 6.0 Å apart, two up and two down. DFT often gives a metal weak moments that the real one lacks, so this one's may not be real.", "This is the lowest state found from nine collinear starts. The list's distances and energies, per magnetic atom, are from rougher runs with fewer k-points, on the structure relaxed from parallel spins. With the two compared states relaxed and with the full k-points, this state lies 3.7 meV per magnetic atom below parallel spins. The atoms that count as magnetic here are 2/3 of the Ti."]}}